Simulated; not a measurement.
{"formula": "C7H6CoN4", "space_group": "C2/c", "property": "effective masses", "method": {"name": "r²SCAN+rVV10 without spin–orbit coupling or phonons, as the bare bands' conductivity masses, averaged over each edge's carriers at 300 K", "program": "The DFT code and BoltzTraP2 26.3.1", "known_error": "We have no test on magnets or on bands as narrow as its electrons' and holes', whose masses depend strongly on the functional, and whose real carriers often hop as small polarons."}, "notes": ["A carrier's mass is the harmonic mean over directions.", "The distance to the next band is the least at one k-point, among the states within 0.1 eV of the edge.", "The moments are held in their order, which a real crystal may have lost at 300 K. Another order, even of nearly the same energy, can halve or double a heavy mass.", "Values are capped at 50 mₑ. A heavier mass is only rough, and the interpolation's noise can make it far too light.", "Coordinates of k are in the reciprocal axes of the conventional cell.", "The remaining notes are on the crystal's structure and ground state.", "Without a U, the gap in r²SCAN+rVV10 of a compound with moments on an open d shell can be several times too narrow.", "r²SCAN+rVV10 can choose the wrong magnetic order, or give one to a crystal that really has none."], "caution": "Some of these results are doubtful; see the notes after them.", "values": {"electron_mass_mₑ": 46, "electron_masses_by_direction_mₑ": {"along b": 30, "at 5° from [101]": 49, "at 15° from [10−1]": "over 50"}, "electron_mass_within_layers_mₑ": "over 50", "electron_density_of_states_mass_mₑ": 16, "effective_density_of_conduction_states_at_300_K_per_cm3": 1.6e+21, "conduction_bottom_at": "zone-boundary point k = (1, 0, −0.5)", "distance_to_the_next_conduction_band_of_its_spin_eV": 0.14, "hole_mass_mₑ": 7.2, "hole_masses_by_direction_mₑ": {"along a": 3.1, "along b": 13, "normal to the ab plane": "over 50"}, "hole_mass_within_layers_mₑ": 5.9, "hole_density_of_states_mass_mₑ": 11, "effective_density_of_valence_states_at_300_K_per_cm3": 8.8e+20, "valence_top_at": "near k = (0.65, 0, −0.43)", "distance_to_the_next_valence_band_of_its_spin_eV": 0.35}, "structure": {"cell": {"a": 9.562, "b": 14.054, "c": 6.977, "beta": 117.82}, "sites": [["Co", "4e", 0, 0.0191, 0.25], ["C", "4e", 0, 0.7175, 0.25], ["C", "8f", 0.1463, 0.3415, 0.8224], ["C", "8f", 0.2139, 0.4027, -0.0003], ["C", "8f", 0.2458, 0.3492, 0.7279], ["N", "8f", 0.1347, 0.0902, 0.1579], ["N", "8f", 0.1553, 0.0569, 0.9901], ["H", "8f", 0.0114, 0.2357, 0.8819], ["H", "8f", 0.1761, 0.4198, 0.1197], ["H", "8f", 0.2363, 0.3161, 0.5826]], "relaxed_in": "r²SCAN+rVV10", "starting_structure": "a measured one from the Crystallography Open Database"}, "ground_state": {"method": "r²SCAN+rVV10", "program": "dft", "energy_above_hull_meV_per_atom": 230, "magnetic_order": "antiferromagnetic"}, "notes_on_the_results": {"notes": ["The conduction band comes within 0.02 eV of its bottom at a point near k = (0.65, 0, −0.43) too.", "Electrons, whose edge lies at the zone-boundary point k = (1, 0, −0.5): 30.3 mₑ along b, 49.4 at 5° from [101] and 79 at 15° from [10−1], with a harmonic mean of 45.6. Within the layers the mass runs from 49.4 mₑ at 5° from [101] to 79 at 15° from [10−1], with a harmonic mean of 61, or 49.7 with the heavier counted as 50. Their band comes within 0.02 eV of that edge at a point near k = (0.65, 0, −0.43), where the gap counts as direct. Their density-of-states mass, with all bands and valleys, is 15.9 mₑ. At the edge's own wavevector, the next band of its spin lies 0.20 eV higher. Among the states within 0.1 eV of the edge, that vertical distance falls to about 0.14 eV.", "Holes, whose edge lies at a point near k = (0.65, 0, −0.43): 3.12 mₑ along a, 12.9 along b and 56 normal to the ab plane, with a harmonic mean of 7.21. Within the layers the mass runs from 3.12 mₑ along a to 56 normal to the ab plane, with a harmonic mean of 5.91, or 5.87 with the heavier counted as 50. Their density-of-states mass, with all bands and valleys, is 10.8 mₑ. At the edge's own wavevector, the next band of its spin lies 0.52 eV lower. Among the states within 0.1 eV of the edge, that vertical distance falls to about 0.35 eV.", "The gap of these bands, 2.14 eV, is well under HSE06's, 4.12, but HSE06 can overstate the gaps of such compounds, so either may be the nearer."]}, "run_times": {"this_property": ["r²SCAN+rVV10 single point with band energies, 5 runs (36 atoms, 96 k-points, spin-polarised): from 29 s (bands at 1 k-point) to 1.8 min (bands at 320 k-points) on 16 vCPUs (AMD EPYC), summing to 6.2 min.", "BoltzTraP2, band interpolation and Boltzmann transport (36 atoms, 10 bands, 270 irreducible k-points): 5 s on 4 vCPUs (Intel Xeon).", "Together these used 1.7 vCPU-hours."]}}